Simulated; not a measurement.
{"formula": "C8H17NO8", "space_group": "P-1", "property": "orbital make-up of the electronic states", "method": {"name": "r²SCAN+rVV10, with Löwdin's projections of the states", "program": "our DFT code", "known_error": "In our tests on 61 crystals, our DFT code and VASP agreed within 0.05 eV on a centre and 1 point on a share nine times in ten, but another choice of orbitals often changes a share by 10 to 60% of itself, and typically moves a centre by 0.1 eV, or by 0.3 for an early metal's d and 0.7 for a metal's p."}, "notes": ["Our DFT code projects the states on free atoms' orbitals, made orthogonal by Löwdin's method, and our own script averages over energy, so counts and shares are approximate.", "A shell's centre is the mean energy of the middle 80% of its filled states, over all its element's atoms, and its marks are the means around their 10% and 90% points. Its count includes its share of the bonds, so a formally empty shell has one too.", "Energies are from the valence-band top, and states are counted down to −12 eV. A shell may have gaps between its marks, so its centre is a mean and needn't be a level. Weight in a distant band can pull a mark far out, and the centre too.", "The shares of the highest filled and the lowest empty state are means over any states that are degenerate with them. Those within 0.3 eV can differ, since a flatter band nearby can outweigh that state.", "The rest of the states lies in shells that aren't named, such as most elements' outer s, or in no orbital, as between the atoms.", "The remaining notes are on the crystal's structure and ground state.", "In a crystal of molecules, the gap in r²SCAN+rVV10 was typically 35 to 45% narrower than by G₀W₀ in our tests."], "caution": "Some of these results are doubtful; see the notes after them.", "values": {"filled_shells": {"C 2p": {"electrons_per_atom": 2.5, "centre_eV": -5.32, "lower_mark_eV": -8.9, "upper_mark_eV": -2.1}, "H 1s": {"electrons_per_atom": 0.6, "centre_eV": -5.61, "lower_mark_eV": -9.7, "upper_mark_eV": -2.3}, "O 2p": {"electrons_per_atom": 4.7, "centre_eV": -3.38, "lower_mark_eV": -7.7, "upper_mark_eV": -0.6}, "N 2p": {"electrons_per_atom": 3.6, "centre_eV": -6.71, "lower_mark_eV": -10.2, "upper_mark_eV": -2.7}}, "shares_within_0.3_eV_of_the_valence_band_top_percent": {"O 2p": 74, "C 2p": 19, "H 1s": 2, "N 2p": 1, "the rest": 4}, "shares_within_0.3_eV_of_the_conduction_band_bottom_percent": {"C 2p": 51, "O 2p": 34, "H 1s": 8, "the rest": 8}, "shares_of_the_highest_filled_state_percent": {"O 2p": 72, "C 2p": 22, "N 2p": 1, "H 1s": 1, "the rest": 4}, "shares_of_the_lowest_empty_state_percent": {"C 2p": 49, "O 2p": 32, "H 1s": 9, "the rest": 9}}, "structure": {"cell": {"a": 7.583, "b": 8.039, "c": 9.995, "alpha": 98.72, "beta": 106.97, "gamma": 105.23}, "sites": [["C", "2i", 0.0705, 0.171, 0.3892], ["C", "2i", 0.087, 0.7856, 0.5579], ["C", "2i", 0.2269, 0.3467, 0.4069], ["C", "2i", 0.2794, 0.8155, 0.2093], ["C", "2i", 0.2865, 0.5623, 0.0388], ["C", "2i", 0.3109, 0.9264, 0.1037], ["C", "2i", 0.3147, 0.6845, 0.9406], ["C", "2i", 0.3954, 0.3121, 0.3678], ["H", "2i", 0.077, 0.8745, 0.8174], ["H", "2i", 0.1099, 0.5368, 0.3725], ["H", "2i", 0.1388, 0.0959, 0.4591], ["H", "2i", 0.1242, 0.7568, 0.1895], ["H", "2i", 0.1329, 0.4883, 0.0122], ["H", "2i", 0.1677, 0.2935, 0.7004], ["H", "2i", 0.1784, 0.1379, 0.772], ["H", "2i", 0.2399, 0.0274, 0.1097], ["H", "2i", 0.2483, 0.6112, 0.8278], ["H", "2i", 0.2835, 0.4181, 0.521], ["H", "2i", 0.3223, 0.5814, 0.2525], ["H", "2i", 0.351, 0.8944, 0.3206], ["H", "2i", 0.3638, 0.4668, 0.0324], ["H", "2i", 0.4065, 0.8017, 0.5852], ["H", "2i", 0.4673, 0.9915, 0.1284], ["H", "2i", 0.4705, 0.7493, 0.9628], ["H", "2i", 0.5142, 0.7149, 0.2238], ["O", "2i", 0.0028, 0.9336, 0.7539], ["O", "2i", 0.026, 0.6852, 0.4325], ["O", "2i", 0.1473, 0.4469, 0.3168], ["O", "2i", 0.2247, 0.8172, 0.9595], ["O", "2i", 0.2563, 0.2581, 0.7753], ["O", "2i", 0.2609, 0.8503, 0.6407], ["O", "2i", 0.4457, 0.367, 0.2732], ["O", "2i", 0.4818, 0.2211, 0.4486], ["N", "2i", 0.3615, 0.6681, 0.1913]], "relaxed_in": "r²SCAN+rVV10", "starting_structure": "a measured one from the Crystallography Open Database"}, "ground_state": {"method": "r²SCAN+rVV10", "program": "our DFT code", "energy_above_hull_meV_per_atom": 160, "magnetic_order": "none"}, "notes_on_the_results": {"notes": ["What a shell has below the lowest energy that is counted, as in the 2s bands of N, O and F, is left out, so its count can be short. That limit may run through a band here, so the marks and centres of N 2p may depend on it."]}, "run_times": {"this_property": ["Our DFT code, r²SCAN+rVV10 single point with density of states (68 atoms, 48 k-points, 384-point k-mesh for the density of states): 2.9 min on 16 vCPUs (AMD EPYC)."]}}